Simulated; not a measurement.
{"formula": "Ba3Sr7In4", "space_group": "C2/m", "property": "magnetic moments under pressure", "method": {"name": "r²SCAN, from cells of slightly less and more volume with the shape and atoms relaxed, at 0 K", "program": "dft", "known_error": "In our tests of r²SCAN on three strongly magnetic metals, the net moment's fall with pressure was within 12% of the measured one in two of them, but three times too small in YFe₂, and in 29 crystals whose d ln m/d ln V was 1 or more, another meta-GGA found no magnetic order in half, and typically differed by a factor of two in the rest."}, "caution": "The crystal's structure or ground state is in some doubt; see the notes after the results.", "values": {"log_moment_slope_with_log_volume": 2.7, "hydrostatic_bulk_modulus_GPa": 13.8}, "structure": {"cell": {"a": 19.72, "b": 5.891, "c": 13.803, "beta": 129.49}, "sites": [["Ba", "2a", 0, 0, 0], ["Ba", "4i", 0.3052, 0, 0.2709], ["Sr", "2c", 0, 0, 0.5], ["Sr", "4i", 0.1725, 0, 0.3974], ["Sr", "4i", 0.3114, 0, 0.9729], ["Sr", "4i", 0.4737, 0, 0.6987], ["In", "4i", 0.0897, 0, 0.8232], ["In", "4i", 0.3069, 0, 0.7206]], "relaxed_in": "r²SCAN", "starting_structure": "a calculated one from the Alexandria database"}, "ground_state": {"method": "r²SCAN", "program": "dft", "energy_above_hull_meV_per_atom": 56, "magnetic_order": "ferromagnetic", "kind_of_order_is_decided_in_this_method": false}, "notes_on_the_results": {"notes": ["With 2% less and more volume (steps of 0.02 in ln V), and the shape and atoms relaxed, in the same magnetic order, the pressure changes by +0.30 and −0.25 GPa, which is a bulk modulus of 13.8 GPa. Each 1% of volume changes a by 0.46%, b by 0.04% and c by −0.04%, and the angles too.", "The integral of the spin density's size, which is 0.23 μB per atom, changes by −5.14% when squeezed and by +5.67% when stretched, so d ln m/d ln V is 2.70. The net moment changes by −0.011 and +0.008 μB per formula unit.", "The remaining notes are on the crystal's structure and ground state.", "The magnetic order is undecided, since a rougher run with opposed spins, which are slight within the atomic spheres, ended near or below parallel spins and wasn't followed up. DFT often gives a metal weak moments that the real one lacks, so this one's may not be real."]}, "run_times": {"this_property": ["r²SCAN relaxation in a fixed cell, 9 runs (14 atoms, 160 k-points, spin-polarised): from 2.2 min (3 steps) to 8.1 min (4 steps) on 16 vCPUs, summing to 38 min."]}}